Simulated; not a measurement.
{"formula": "Hf2TiN3", "space_group": "I4/mmm", "property": "electric field gradients and quadrupole couplings", "method": {"name": "r²SCAN", "program": "dft", "known_error": "In our tests on 74 crystals, 83 quadrupole couplings of various elements lay typically 10% from the measured ones, and within 25% four times in five, though small ones can be far off."}, "notes": ["The gradients are for atoms at rest. Vzz is the tensor's principal value of largest size. A coupling is the size of eQVzz/h, for the isotope's tabulated quadrupole moment Q (Stone, IAEA, INDC(NDS)-0833, 2021). A site's number counts its element's sites in the structure's order.", "Spin–orbit coupling is left out, which can move the gradients at and beside Hf. In our tests it moved some heavy elements' by next to nothing, and Bi's in Bi₂Se₃ by over half."], "caution": "Some of these results are doubtful; see the notes after them.", "structure": {"cell": {"a": 3.142, "c": 13.412}, "sites": [["Hf", "4e", 0, 0, 0.341], ["Ti", "2a", 0, 0, 0], ["N", "2b", 0, 0, 0.5], ["N", "4e", 0, 0, 0.1675]], "relaxed_in": "r²SCAN", "starting_structure": "a calculated one from the Alexandria database"}, "values": {"sites": {"Hf": {"Vzz_1e21_V_per_m2": 2.92, "asymmetry": 0.0, "isotope": "177Hf", "quadrupole_coupling_size_MHz": 238, "highest_NQR_line_MHz": 51.0}, "Ti": {"Vzz_1e21_V_per_m2": -1.15, "asymmetry": 0.0, "isotope": "49Ti", "quadrupole_coupling_size_MHz": 6.88, "highest_NQR_line_MHz": 1.47}, "N1": {"Vzz_1e21_V_per_m2": -2.44, "asymmetry": 0.0, "Vzz_axis": "along c (towards a neighbouring Hf)", "isotope": "14N", "quadrupole_coupling_size_MHz": 1.21, "highest_NQR_line_MHz": 0.905}, "N2": {"Vzz_1e21_V_per_m2": 1.13, "asymmetry": 0.0, "Vzz_axis": "along c (along its bonds to Hf and Ti)", "isotope": "14N", "quadrupole_coupling_size_MHz": 0.559, "highest_NQR_line_MHz": 0.419}}}, "ground_state": {"method": "r²SCAN", "program": "dft", "energy_above_hull_meV_per_atom": 31, "magnetic_order": "none"}, "notes_on_the_results": {"notes": ["By Löwdin's projections, N1's p orbital along the axis of Vzz holds 1.47 electrons, and the two across it 1.41 each on average; N2's p orbital along the axis of Vzz holds 1.41 electrons, and the two across it 1.44 each on average. These counts move charge from anions to cations, so they compare only between sites with like neighbours, and to about 0.03 electron. In our tests an imbalance of under 0.2 electron followed the gradient poorly.", "At Hf and Ti, a coarser mesh of k-points may change the gradient by up to a quarter, or by 0.04 × 10²¹ V/m² where it is small."]}, "run_times": {"this_property": ["r²SCAN single point with electric field gradients (6 atoms, 6,561 k-points): 11 s on 16 vCPUs (AMD EPYC).", "r²SCAN single point with electric field gradients (6 atoms, 3,087 k-points): 44 s on 4 vCPUs (Intel Xeon).", "r²SCAN single point (6 atoms, 1,600 k-points): 14 s on 4 vCPUs (AMD EPYC).", "Together these used 6.8 vCPU-minutes."]}}